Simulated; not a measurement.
{"material": "amorphous Lu₀.₇Ga₀.₃O₁.₀₉N₀.₂₇ on Si", "family": "amorphous insulators on silicon, germanium and other cubic channels", "design": {"channel": "Si", "host": "Lu", "guest": "Ga", "share": 0.3, "nitrogen": 0.2}, "what": "one periodic stack of amorphous Lu₀.₇Ga₀.₃O₁.₀₉N₀.₂₇ and Si(001), with two interfaces", "formula": "Ga15Lu35N16O67Si88", "method": "A stack is periodic, with two abrupt interfaces on Si(001), and has no native oxide, interlayer, hydrogen or fixed charge. The insulator has just enough extra anions to take the electrons of the faces' cut bonds. The insulator was melted and quenched between the faces by the learned potential PET-MAD, with every mass set to 25 u, under restraints that keep the channel whole, its back bonds free of anions, the anions apart and the film unpolarised. Then r²SCAN relaxed it for up to about eight steps at one k-point, with the channel's inner planes held, and lined up the two sides by the potentials at their atoms. The insulator's edges are medians over 6 cells of the glass alone, which PET-MAD quenched and r²SCAN relaxed. They are from PBE0 with 1/ε∞ of exact exchange, in one snapshot of PET-MAD's zero-point and 300 K vibrations. The channel's edges are HSE06's at r²SCAN's lattice, with the valence edge raised as spin–orbit coupling raises r²SCAN's. The code is our DFT code, but for the channel's lattice and spin–orbit shift and the glass's ε∞, which are VASP's.", "check_against_measurements": {"summary": "This method failed its check, against internal photoemission from one group on 12 channels and photoemission from seven groups on silicon. Between channels, a change in the insulator's conduction edge over the channel's valence edge was 0.68 eV off (root mean square), where 0.5 was allowed and predicting no change gives 0.70. A change of insulator was 0.69 eV off for electrons, against 0.64, and 0.87 for holes, against 0.92. Without silica, both were about twice as far off as predicting no change. Against internal photoemission, the conduction edges of insulators other than silica lay 0.5 eV too low on silicon, on average, and 0.5 eV too high on germanium. Barriers for holes were 0.7 eV too high on average, and Al₂O₃'s and HfO₂'s on silicon 0.9 to 2.3 eV too high. Nine of the alloy channels weren't compared, SiGe among them. The channel's gap, which the barrier for electrons subtracts, is unchecked, as are the density, the permittivity and the bonds.", "properties": {}}, "caveats": ["The potential feels no long-range field, and it sets where the ions near the interface end up, and so the interface's dipole. Melting eight pairs again in r²SCAN moved their mean barriers by up to 0.7 eV, and the standard errors leave that out.", "A stack has a gap if r²SCAN gives it over 0.3 eV at its one k-point. The others are averaged in, and the mean is unsound if they are the majority.", "By our own rule, a cell is partly crystallised if its cations' strongest Bragg peak is over half a perfect crystal's. Glassy ones have 0.15 to 0.4 of it, and some lie between.", "The hybrid's gaps of these glasses can miss those of real films by about 2 eV either way. Silica's is 9.9 eV against a measured 8.9 (Afanas'ev and Stesmans, 2000)."], "against_photoemission": "This very pair wasn't compared. In the check's Lu₂O₃ on Si, the insulator's conduction edge over the channel's valence edge is 0.32 eV below one group's measured value, and the barrier for holes is 0.57 eV above what follows from that group's gap of the insulator. Nitrogen moves the valence edge, and this design may miss by another amount.", "this_stack": {"electron_barrier_ev": 1.525, "hole_barrier_ev": 1.557, "r2scan_gap_at_one_k_point_ev": 0.103}, "mean_of_all_stacks": {"electron_barrier_ev": 1.0, "hole_barrier_ev": 2.075, "percent_with_a_gap": 60.0}, "partly_crystallised": false, "strongest_bragg_peak_of_the_cations": 0.226, "mean_atom_of_the_channel_faces": {"bonds_to_insulator_anions": 2.062, "bonds_to_insulator_cations": 0.062, "bonds_along_the_face": 0.0, "share_with_under_four_bonds": 0.0}, "largest_force_left_ev_angstrom": 0.111, "quench_ps": 14.1, "structure_from_learned_potential": {"lattice_angstrom": [[10.88, 0.0, 0.0], [0.0, 10.88, 0.0], [0.0, 0.0, 30.753]], "sites_fractional": [["Si", 0.9618, 0.9826, 0.4412], ["Si", 0.2709, 0.2645, 0.4376], ["Si", 0.0112, 0.5191, 0.4369], ["Si", 0.2294, 0.713, 0.4502], ["Si", 0.5348, 0.0177, 0.4616], ["Si", 0.7127, 0.2378, 0.441], ["Si", 0.4746, 0.4709, 0.4421], ["Si", 0.7627, 0.7563, 0.4325], ["Si", 0.1233, 0.3727, 0.3964], ["Si", 0.3849, 0.1167, 0.399], ["Si", 0.1299, 0.8769, 0.4059], ["Si", 0.3705, 0.6216, 0.4007], ["Si", 0.618, 0.3777, 0.3955], ["Si", 0.8619, 0.1273, 0.397], ["Si", 0.6074, 0.8799, 0.4014], ["Si", 0.8778, 0.6237, 0.3908], ["Si", 0.9959, 0.2475, 0.3538], ["Si", 0.2496, 0.0003, 0.3566], ["Si", 0.0084, 0.7579, 0.3541], ["Si", 0.2495, 0.5, 0.3535], ["Si", 0.496, 0.2463, 0.3529], ["Si", 0.7405, 0.9951, 0.3542], ["Si", 0.4949, 0.7487, 0.3557], ["Si", 0.747, 0.4979, 0.352], ["Si", 0.125, 0.125, 0.3096], ["Si", 0.375, 0.375, 0.3096], ["Si", 0.125, 0.625, 0.3096], ["Si", 0.375, 0.875, 0.3096], ["Si", 0.625, 0.125, 0.3096], ["Si", 0.875, 0.375, 0.3096], ["Si", 0.625, 0.625, 0.3096], ["Si", 0.875, 0.875, 0.3096], ["Si", 0.0, 0.0, 0.2653], ["Si", 0.25, 0.25, 0.2653], ["Si", 0.0, 0.5, 0.2653], ["Si", 0.25, 0.75, 0.2653], ["Si", 0.5, 0.0, 0.2653], ["Si", 0.75, 0.25, 0.2653], ["Si", 0.5, 0.5, 0.2653], ["Si", 0.75, 0.75, 0.2653], ["Si", 0.125, 0.375, 0.2211], ["Si", 0.375, 0.125, 0.2211], ["Si", 0.125, 0.875, 0.2211], ["Si", 0.375, 0.625, 0.2211], ["Si", 0.625, 0.375, 0.2211], ["Si", 0.875, 0.125, 0.2211], ["Si", 0.625, 0.875, 0.2211], ["Si", 0.875, 0.625, 0.2211], ["Si", 0.0, 0.25, 0.1769], ["Si", 0.25, 0.0, 0.1769], ["Si", 0.0, 0.75, 0.1769], ["Si", 0.25, 0.5, 0.1769], ["Si", 0.5, 0.25, 0.1769], ["Si", 0.75, 0.0, 0.1769], ["Si", 0.5, 0.75, 0.1769], ["Si", 0.75, 0.5, 0.1769], ["Si", 0.125, 0.125, 0.1327], ["Si", 0.375, 0.375, 0.1327], ["Si", 0.125, 0.625, 0.1327], ["Si", 0.375, 0.875, 0.1327], ["Si", 0.625, 0.125, 0.1327], ["Si", 0.875, 0.375, 0.1327], ["Si", 0.625, 0.625, 0.1327], ["Si", 0.875, 0.875, 0.1327], ["Si", 0.0021, 0.9944, 0.0871], ["Si", 0.2553, 0.2453, 0.0883], ["Si", 0.9988, 0.5012, 0.088], ["Si", 0.2574, 0.745, 0.0889], ["Si", 0.498, 0.0059, 0.0842], ["Si", 0.7621, 0.2386, 0.0879], ["Si", 0.5015, 0.4912, 0.0877], ["Si", 0.7527, 0.7533, 0.088], ["Si", 0.1294, 0.372, 0.0476], ["Si", 0.3694, 0.1321, 0.0348], ["Si", 0.1298, 0.8634, 0.0449], ["Si", 0.3786, 0.6178, 0.044], ["Si", 0.6388, 0.366, 0.0462], ["Si", 0.8781, 0.1105, 0.0389], ["Si", 0.6267, 0.8755, 0.0433], ["Si", 0.8836, 0.6351, 0.0429], ["Si", 0.0291, 0.2325, 0.0013], ["Si", 0.2205, 0.0071, 0.9985], ["Si", 0.0383, 0.7245, 0.9945], ["Si", 0.2295, 0.5131, 0.0013], ["Si", 0.6116, 0.253, 0.9813], ["Si", 0.7366, 0.9929, 0.9905], ["Si", 0.5299, 0.7198, 0.0024], ["Si", 0.7403, 0.517, 0.0048], ["O", 0.5036, 0.7956, 0.7159], ["Lu", 0.722, 0.1787, 0.6361], ["O", 0.2958, 0.2312, 0.9156], ["O", 0.845, 0.3294, 0.6223], ["O", 0.3415, 0.3837, 0.6653], ["O", 0.1231, 0.1187, 0.9885], ["N", 0.4147, 0.1988, 0.7316], ["Ga", 0.9392, 0.4183, 0.5827], ["Lu", 0.5326, 0.9816, 0.5565], ["O", 0.3332, 0.6268, 0.8811], ["Ga", 0.9884, 0.8242, 0.7791], ["Ga", 0.7466, 0.0177, 0.7137], ["Lu", 0.4753, 0.9969, 0.7114], ["O", 0.0622, 0.5387, 0.5963], ["O", 0.7728, 0.2939, 0.4857], ["Lu", 0.9126, 0.6577, 0.7043], ["Lu", 0.4332, 0.5725, 0.8085], ["Lu", 0.4811, 0.2255, 0.8817], ["O", 0.7139, 0.4725, 0.8282], ["O", 0.4134, 0.3966, 0.8558], ["Lu", 0.7476, 0.8467, 0.6317], ["O", 0.6741, 0.8505, 0.5692], ["Ga", 0.2749, 0.9815, 0.6209], ["O", 0.2357, 0.4862, 0.8031], ["O", 0.3826, 0.8765, 0.5897], ["Lu", 0.4237, 0.7401, 0.6489], ["Ga", 0.9437, 0.6637, 0.5826], ["Lu", 0.9796, 0.4961, 0.9282], ["O", 0.9029, 0.3492, 0.8803], ["O", 0.5922, 0.1562, 0.452], ["Lu", 0.9985, 0.9334, 0.6737], ["O", 0.5815, 0.7034, 0.8196], ["O", 0.1042, 0.3103, 0.6444], ["Lu", 0.199, 0.5185, 0.6504], ["O", 0.9053, 0.7273, 0.6377], ["O", 0.634, 0.0089, 0.6639], ["Ga", 0.8309, 0.7627, 0.9288], ["N", 0.9939, 0.7971, 0.5464], ["Lu", 0.6953, 0.4967, 0.6277], ["O", 0.1731, 0.1685, 0.8292], ["O", 0.7424, 0.6415, 0.7497], ["O", 0.1255, 0.9337, 0.7849], ["Lu", 0.9413, 0.3373, 0.6874], ["Ga", 0.0772, 0.9166, 0.9175], ["O", 0.3167, 0.6296, 0.5944], ["Lu", 0.7864, 0.0655, 0.8991], ["Ga", 0.6618, 0.7494, 0.7138], ["O", 0.7444, 0.6956, 0.4817], ["Lu", 0.1707, 0.2376, 0.5844], ["O", 0.0094, 0.2949, 0.5499], ["Ga", 0.5442, 0.1636, 0.7746], ["O", 0.1079, 0.0655, 0.7028], ["O", 0.1886, 0.2001, 0.4782], ["Lu", 0.3988, 0.5134, 0.5441], ["O", 0.0195, 0.307, 0.9556], ["O", 0.47, 0.7782, 0.9603], ["N", 0.8225, 0.6205, 0.8965], ["O", 0.3818, 0.9452, 0.7715], ["Lu", 0.808, 0.2929, 0.8176], ["Lu", 0.2324, 0.2162, 0.6911], ["O", 0.432, 0.1521, 0.8207], ["O", 0.1729, 0.8471, 0.8723], ["Lu", 0.4612, 0.295, 0.6112], ["O", 0.2329, 0.9424, 0.95], ["O", 0.3004, 0.7175, 0.7958], ["O", 0.6287, 0.685, 0.6524], ["O", 0.5431, 0.4602, 0.5824], ["Ga", 0.0232, 0.9488, 0.5755], ["O", 0.3625, 0.3743, 0.4581], ["N", 0.4133, 0.0112, 0.4972], ["O", 0.4252, 0.9289, 0.8675], ["Ga", 0.4712, 0.3504, 0.7052], ["Lu", 0.9726, 0.2504, 0.4868], ["N", 0.8203, 0.5412, 0.5667], ["Lu", 0.2581, 0.8067, 0.7358], ["O", 0.1347, 0.4562, 0.8859], ["Lu", 0.7161, 0.4268, 0.8982], ["O", 0.956, 0.0455, 0.4898], ["Lu", 0.7467, 0.5025, 0.5035], ["N", 0.1146, 0.5944, 0.9788], ["Ga", 0.2585, 0.0618, 0.5074], ["Ga", 0.3721, 0.2823, 0.9678], ["O", 0.8909, 0.9941, 0.6119], ["Lu", 0.5445, 0.8891, 0.8153], ["Lu", 0.7796, 0.6516, 0.8251], ["O", 0.3151, 0.3514, 0.5648], ["O", 0.7196, 0.9406, 0.8498], ["Lu", 0.1636, 0.6574, 0.8398], ["N", 0.6445, 0.0131, 0.7638], ["O", 0.055, 0.5159, 0.7002], ["O", 0.1304, 0.8831, 0.6225], ["O", 0.6334, 0.6147, 0.9882], ["N", 0.1413, 0.2896, 0.7482], ["N", 0.8062, 0.8562, 0.7029], ["N", 0.6828, 0.1261, 0.9663], ["Lu", 0.8031, 0.8614, 0.5184], ["O", 0.6803, 0.2286, 0.8724], ["O", 0.2868, 0.6617, 0.6865], ["Lu", 0.3486, 0.8069, 0.9112], ["O", 0.661, 0.2783, 0.7734], ["O", 0.9378, 0.458, 0.4774], ["O", 0.3125, 0.146, 0.6271], ["O", 0.8893, 0.381, 0.76], ["O", 0.5799, 0.1505, 0.5871], ["O", 0.7983, 0.4438, 0.9634], ["Lu", 0.6961, 0.4475, 0.7416], ["Lu", 0.0899, 0.237, 0.8928], ["N", 0.9965, 0.7912, 0.947], ["N", 0.9903, 0.657, 0.7978], ["Lu", 0.2174, 0.7736, 0.5616], ["O", 0.057, 0.7954, 0.7196], ["O", 0.334, 0.916, 0.6744], ["O", 0.1132, 0.6172, 0.4538], ["O", 0.848, 0.1444, 0.6946], ["O", 0.8643, 0.8658, 0.4475], ["N", 0.1709, 0.0355, 0.5583], ["O", 0.9945, 0.0591, 0.9019], ["O", 0.4909, 0.4678, 0.7503], ["O", 0.8908, 0.1175, 0.8091], ["O", 0.6436, 0.967, 0.4955], ["Lu", 0.2978, 0.2968, 0.7939], ["Ga", 0.8088, 0.9681, 0.7993], ["O", 0.5383, 0.5107, 0.4884], ["Lu", 0.0672, 0.4704, 0.7671], ["N", 0.6056, 0.3333, 0.6655], ["Lu", 0.2716, 0.9891, 0.8277], ["Lu", 0.0555, 0.1195, 0.77], ["O", 0.8107, 0.4934, 0.685], ["O", 0.3053, 0.444, 0.9602], ["Ga", 0.3017, 0.4645, 0.8969], ["N", 0.7623, 0.9098, 0.9451], ["N", 0.5347, 0.3293, 0.9429], ["O", 0.2835, 0.7171, 0.4998]]}, "structure_after_r2scan": {"lattice_angstrom": [[10.88, 0.0, 0.0], [0.0, 10.88, 0.0], [0.0, 0.0, 30.753]], "sites_fractional": [["Si", 0.9596, 0.9842, 0.4423], ["Si", 0.2655, 0.272, 0.4398], ["Si", 0.0089, 0.5203, 0.4383], ["Si", 0.2249, 0.7143, 0.4517], ["Si", 0.5442, 0.0144, 0.4639], ["Si", 0.712, 0.2371, 0.4414], ["Si", 0.4733, 0.4745, 0.4435], ["Si", 0.7635, 0.7564, 0.4347], ["Si", 0.1215, 0.3764, 0.396], ["Si", 0.368, 0.1346, 0.3942], ["Si", 0.1268, 0.8762, 0.4076], ["Si", 0.3678, 0.6243, 0.4024], ["Si", 0.619, 0.3817, 0.397], ["Si", 0.8619, 0.1282, 0.3976], ["Si", 0.6067, 0.8797, 0.4021], ["Si", 0.8776, 0.6254, 0.3912], ["Si", 0.996, 0.2471, 0.354], ["Si", 0.2464, 0.9951, 0.3566], ["Si", 0.0083, 0.7585, 0.3543], ["Si", 0.2512, 0.5017, 0.3539], ["Si", 0.5013, 0.2511, 0.3527], ["Si", 0.7406, 0.995, 0.3548], ["Si", 0.494, 0.748, 0.3562], ["Si", 0.7477, 0.4988, 0.3522], ["Si", 0.125, 0.125, 0.3096], ["Si", 0.375, 0.375, 0.3096], ["Si", 0.125, 0.625, 0.3096], ["Si", 0.375, 0.875, 0.3096], ["Si", 0.625, 0.125, 0.3096], ["Si", 0.875, 0.375, 0.3096], ["Si", 0.625, 0.625, 0.3096], ["Si", 0.875, 0.875, 0.3096], ["Si", 0.0, 0.0, 0.2653], ["Si", 0.25, 0.25, 0.2653], ["Si", 0.0, 0.5, 0.2653], ["Si", 0.25, 0.75, 0.2653], ["Si", 0.5, 0.0, 0.2653], ["Si", 0.75, 0.25, 0.2653], ["Si", 0.5, 0.5, 0.2653], ["Si", 0.75, 0.75, 0.2653], ["Si", 0.125, 0.375, 0.2211], ["Si", 0.375, 0.125, 0.2211], ["Si", 0.125, 0.875, 0.2211], ["Si", 0.375, 0.625, 0.2211], ["Si", 0.625, 0.375, 0.2211], ["Si", 0.875, 0.125, 0.2211], ["Si", 0.625, 0.875, 0.2211], ["Si", 0.875, 0.625, 0.2211], ["Si", 0.0, 0.25, 0.1769], ["Si", 0.25, 0.0, 0.1769], ["Si", 0.0, 0.75, 0.1769], ["Si", 0.25, 0.5, 0.1769], ["Si", 0.5, 0.25, 0.1769], ["Si", 0.75, 0.0, 0.1769], ["Si", 0.5, 0.75, 0.1769], ["Si", 0.75, 0.5, 0.1769], ["Si", 0.125, 0.125, 0.1327], ["Si", 0.375, 0.375, 0.1327], ["Si", 0.125, 0.625, 0.1327], ["Si", 0.375, 0.875, 0.1327], ["Si", 0.625, 0.125, 0.1327], ["Si", 0.875, 0.375, 0.1327], ["Si", 0.625, 0.625, 0.1327], ["Si", 0.875, 0.875, 0.1327], ["Si", 0.0024, 0.9947, 0.0878], ["Si", 0.2553, 0.2449, 0.0889], ["Si", 0.9994, 0.5015, 0.0885], ["Si", 0.2577, 0.7452, 0.0895], ["Si", 0.4994, 0.0054, 0.0851], ["Si", 0.7624, 0.2386, 0.0889], ["Si", 0.5007, 0.4925, 0.0885], ["Si", 0.7536, 0.7524, 0.0882], ["Si", 0.1305, 0.3732, 0.0487], ["Si", 0.3737, 0.1336, 0.0364], ["Si", 0.1303, 0.8644, 0.0459], ["Si", 0.3787, 0.6192, 0.0447], ["Si", 0.639, 0.3679, 0.0484], ["Si", 0.8786, 0.1121, 0.0401], ["Si", 0.6287, 0.8773, 0.0443], ["Si", 0.8865, 0.6366, 0.0429], ["Si", 0.0299, 0.2331, 0.0036], ["Si", 0.2235, 0.0104, 0.0013], ["Si", 0.0414, 0.7258, 0.9952], ["Si", 0.231, 0.5131, 0.0026], ["Si", 0.6176, 0.26, 0.9832], ["Si", 0.7389, 0.9978, 0.9926], ["Si", 0.5316, 0.7215, 0.0043], ["Si", 0.741, 0.5171, 0.0068], ["O", 0.5045, 0.8026, 0.7183], ["Lu", 0.7244, 0.1807, 0.637], ["O", 0.2997, 0.2248, 0.9188], ["O", 0.8475, 0.3358, 0.6258], ["O", 0.3469, 0.3902, 0.6669], ["O", 0.124, 0.1197, 0.9908], ["N", 0.4203, 0.2073, 0.7338], ["Ga", 0.9411, 0.4216, 0.5857], ["Lu", 0.5342, 0.9845, 0.5582], ["O", 0.3333, 0.6338, 0.8837], ["Ga", 0.9901, 0.8334, 0.7809], ["Ga", 0.747, 0.0203, 0.7156], ["Lu", 0.4766, 0.006, 0.7137], ["O", 0.0641, 0.5415, 0.5981], ["O", 0.7668, 0.2891, 0.4874], ["Lu", 0.9127, 0.6659, 0.7059], ["Lu", 0.4343, 0.5795, 0.8112], ["Lu", 0.4839, 0.2266, 0.8842], ["O", 0.7195, 0.4816, 0.828], ["O", 0.4193, 0.403, 0.8596], ["Lu", 0.7475, 0.8492, 0.6332], ["O", 0.6741, 0.8529, 0.5703], ["Ga", 0.2768, 0.987, 0.6237], ["O", 0.239, 0.4941, 0.8069], ["O", 0.3835, 0.8832, 0.5912], ["Lu", 0.4247, 0.7463, 0.6521], ["Ga", 0.9453, 0.6658, 0.5842], ["Lu", 0.9784, 0.4956, 0.9301], ["O", 0.9017, 0.3589, 0.8829], ["O", 0.5903, 0.1508, 0.4472], ["Lu", 0.9965, 0.9491, 0.6769], ["O", 0.5822, 0.7083, 0.823], ["O", 0.1063, 0.3168, 0.6473], ["Lu", 0.2014, 0.5228, 0.653], ["O", 0.9012, 0.7258, 0.6386], ["O", 0.6344, 0.0149, 0.6658], ["Ga", 0.8318, 0.767, 0.9316], ["N", 0.9972, 0.8008, 0.5488], ["Lu", 0.6965, 0.4985, 0.6318], ["O", 0.1784, 0.1751, 0.8318], ["O", 0.7477, 0.657, 0.7539], ["O", 0.13, 0.94, 0.7874], ["Lu", 0.9418, 0.3428, 0.6913], ["Ga", 0.0811, 0.9219, 0.9203], ["O", 0.3176, 0.6362, 0.5966], ["Lu", 0.7911, 0.0686, 0.9006], ["Ga", 0.6627, 0.7567, 0.7163], ["O", 0.7455, 0.6948, 0.4833], ["Lu", 0.1716, 0.2439, 0.5873], ["O", 0.0072, 0.2965, 0.5521], ["Ga", 0.5495, 0.171, 0.7767], ["O", 0.114, 0.0726, 0.7066], ["O", 0.1862, 0.2027, 0.4788], ["Lu", 0.4004, 0.5193, 0.5476], ["O", 0.0186, 0.3074, 0.9581], ["O", 0.4747, 0.7789, 0.9615], ["N", 0.8198, 0.6239, 0.9001], ["O", 0.3851, 0.9533, 0.7735], ["Lu", 0.8149, 0.2966, 0.8218], ["Lu", 0.2364, 0.2249, 0.6943], ["O", 0.4362, 0.1594, 0.8224], ["O", 0.1781, 0.8566, 0.8746], ["Lu", 0.4631, 0.297, 0.6125], ["O", 0.2376, 0.9444, 0.9532], ["O", 0.3042, 0.7261, 0.7973], ["O", 0.6279, 0.6877, 0.6549], ["O", 0.5471, 0.4635, 0.5833], ["Ga", 0.0252, 0.9545, 0.5776], ["O", 0.3629, 0.3753, 0.459], ["N", 0.4169, 0.0181, 0.4957], ["O", 0.4316, 0.938, 0.8698], ["Ga", 0.4801, 0.3562, 0.7067], ["Lu", 0.9696, 0.2501, 0.49], ["N", 0.8216, 0.5425, 0.5684], ["Lu", 0.2578, 0.8173, 0.7381], ["O", 0.1387, 0.4484, 0.8901], ["Lu", 0.713, 0.4334, 0.8998], ["O", 0.9554, 0.0458, 0.4909], ["Lu", 0.7431, 0.501, 0.5066], ["N", 0.1165, 0.5951, 0.9804], ["Ga", 0.2613, 0.0642, 0.5089], ["Ga", 0.3768, 0.283, 0.9699], ["O", 0.8894, 0.9991, 0.6121], ["Lu", 0.5484, 0.8941, 0.8173], ["Lu", 0.7832, 0.6633, 0.8295], ["O", 0.3131, 0.3586, 0.5666], ["O", 0.728, 0.9379, 0.8514], ["Lu", 0.1671, 0.6707, 0.8414], ["N", 0.648, 0.0191, 0.7662], ["O", 0.0553, 0.5223, 0.7022], ["O", 0.1294, 0.8949, 0.6252], ["O", 0.6346, 0.6157, 0.9907], ["N", 0.1473, 0.2983, 0.7511], ["N", 0.8058, 0.8606, 0.7034], ["N", 0.6844, 0.1307, 0.9689], ["Lu", 0.8088, 0.8608, 0.5214], ["O", 0.6827, 0.2319, 0.8743], ["O", 0.2856, 0.6693, 0.6886], ["Lu", 0.3533, 0.8154, 0.9132], ["O", 0.6684, 0.2827, 0.7761], ["O", 0.9323, 0.4548, 0.4771], ["O", 0.3131, 0.1515, 0.6288], ["O", 0.8976, 0.3829, 0.7641], ["O", 0.5819, 0.1522, 0.5877], ["O", 0.7959, 0.4421, 0.9651], ["Lu", 0.7021, 0.4615, 0.7511], ["Lu", 0.1012, 0.2394, 0.8963], ["N", 1.0, 0.7937, 0.9479], ["N", 0.9946, 0.6663, 0.8006], ["Lu", 0.2184, 0.7792, 0.564], ["O", 0.0558, 0.8058, 0.7212], ["O", 0.3369, 0.9218, 0.6764], ["O", 0.1114, 0.615, 0.4573], ["O", 0.8552, 0.1419, 0.6954], ["O", 0.8638, 0.8663, 0.4491], ["N", 0.1737, 0.0403, 0.5593], ["O", 0.9976, 0.0632, 0.9049], ["O", 0.4968, 0.4739, 0.753], ["O", 0.8963, 0.1217, 0.8139], ["O", 0.6527, 0.9729, 0.4976], ["Lu", 0.3027, 0.3054, 0.7964], ["Ga", 0.8124, 0.9756, 0.8003], ["O", 0.5358, 0.5147, 0.4897], ["Lu", 0.0714, 0.4795, 0.7694], ["N", 0.6061, 0.3304, 0.6642], ["Lu", 0.2772, 0.9978, 0.8298], ["Lu", 0.06, 0.1279, 0.7735], ["O", 0.8071, 0.4967, 0.6907], ["O", 0.3077, 0.444, 0.9621], ["Ga", 0.3048, 0.4715, 0.8993], ["N", 0.7653, 0.9149, 0.9475], ["N", 0.5372, 0.334, 0.9454], ["O", 0.2802, 0.7267, 0.5008]]}, "definitions": "The barrier for holes is the channel's valence edge less the insulator's, and that for electrons is the insulator's conduction edge less the channel's. By our own rule, the glass's valence edge passes over one filled level for every 20 anions, which in oxides usually puts it 0.2 to 0.7 eV under the highest, and with nitrogen can put it further. Its conduction edge passes over up to as many empty levels that are spread over fewer than ten atoms.", "run_times": ["r²SCAN and HSE06 on the channel's crystal in our DFT code (8 atoms): 26 s on 16 vCPUs (Intel Xeon).", "melt, quench and vibrations of the glass with PET-MAD, 6 runs (111 atoms): 1,173 to 3,582 s each on 4 vCPUs (AMD EPYC, Intel Xeon).", "r²SCAN relaxation of the glass in our DFT code, 6 runs (111 atoms): 244 to 624 s each on 16 vCPUs (AMD EPYC, Intel Xeon).", "levels of the glass in our DFT code, once with HSE06 and twice with dielectric-dependent PBE0, 6 runs (111 atoms): 825 to 2,469 s each on 16 vCPUs (Intel Xeon).", "melt and quench of the insulator on the channel with PET-MAD, 10 runs (221 atoms): 645 to 1,424 s each on 16 vCPUs (AMD EPYC, Intel Xeon).", "r²SCAN relaxation of the stack in our DFT code, 10 runs (221 atoms): 198 to 545 s each on 16 vCPUs (AMD EPYC, Intel Xeon)."]}